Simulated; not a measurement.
{"property": "capture of carriers at a defect's level", "host": "Hf₀.₅Zr₀.₅O₂ in hafnia's polar orthorhombic form, with Hf and Zr in alternate (001) planes", "formula": "HfZrO4", "space_group": "Pc", "defect": "Si on a site of Hf next to a vacancy of O", "symbol": "Si_Hf–v_O", "level": "(-1/-2)", "lies_on": "site 2 of O's 4 kinds (2 Hf and 1 Zr at a mean 2.11 Å in the crystal)", "series": ["Capture at the levels of Si_Hf–v_O in Hf₀.₅Zr₀.₅O₂ in hafnia's polar orthorhombic form, with Hf and Zr in alternate (001) planes", "Capture at the (-1/-2) level of Si_Hf in Hf₀.₅Zr₀.₅O₂ in hafnia's polar orthorhombic form, with Hf and Zr in alternate (001) planes, alone and with a neighbouring defect", "Capture at the (-1/-2) level of v_O in Hf₀.₅Zr₀.₅O₂ in hafnia's polar orthorhombic form, with Hf and Zr in alternate (001) planes, alone and with a neighbouring defect"], "method": "Every value is calculated by DFT, and not measured, in our plane-wave PAW DFT code. Each is under its method's name: the screened hybrid HSE06; DD-r²SCAN, which is r²SCAN with a share of 1/ε∞ = 0.205 of unscreened exact exchange; the middle-range hybrid HISS; or plain r²SCAN, whose gap is too narrow. The cell has 144 sites, on r²SCAN's lattice, with one mean-value k-point and smooth cutoffs centred on 510 eV (HSE06 and HISS) and 540 eV (DD-r²SCAN and r²SCAN). Each charge's start came from a search of many sites, shapes and spins in r²SCAN and HSE06, on an earlier build. HSE06 relaxed those starts. To find two states that a downhill path joins, one charge's structure is then given the other charge and relaxed. Each method relaxed both states at those spins, and followed each along the line through the minima, with closed shells kept unpolarised. Lower electronic states were searched for at both minima's structures, and not at the other points. The points take a looser SCF tolerance than the default, which moved a test's energy by under 0.2 meV. Where the carrier leaves its orbital on the defect, the difference of the two curves is extended as a straight line. Levels have Kumagai and Oba's correction (Phys. Rev. B 89, 195205), and count from that method's own band edges. The ions beyond the cell are added, as a second vibration that a point charge displaces, to the relaxation energies, Huang–Rhys factors, light, barriers and cross-sections. Cross-sections follow Alkauskas, Yan and Van de Walle (Phys. Rev. B 90, 075202), on each method's anharmonic curves. All take HSE06's electron–phonon coupling with the bands within 26 meV of the edge, uncorrected for the cell's charge, and a point charge's Sommerfeld factor at HSE06's harmonic mean mass. That analysis is by our own code. There is no spin–orbit coupling, dispersion term, vibrational entropy or narrowing of the gap by vibrations.", "lab_check": {"result": "This kind missed most of the marks that were set before it was compared with measurements. Only its levels passed. The figures are HSE06's, mostly for Si, Ge and GaN, and no gate oxide or silicon nitride was checked.", "levels": "Passed in HSE06 and DD-r²SCAN, and missed in the other two. 55 of 57 were found, and missed by 0.13 eV on average (10% of the gap), and by up to 0.67. DD-r²SCAN's missed by 0.13, HISS's by 0.18 and r²SCAN's by 0.28. Differences within a host missed by 0.14 eV, which is 90% of their mean size, though those over 0.2 eV had the right sign in 93% of pairs. The only three in oxides (Ga₂O₃ and ZnO) were all about 0.4 eV too shallow (34 to 71% of their depth). HSE06's gaps of GaN and AlN are 8% too narrow, and the other hybrids' 5 to 16% too wide. Oxides' gaps may be further off.", "relaxation_energies": "Missed. 20 were too large by 0.17 eV on average (53% of the measured mean), as an offset and not a factor, and the other hybrids' were larger still. In GaN about 0.07 eV of that comes from how the measured ones are defined. Changes within a host were good to 28%, and those over 0.1 eV had the right sign in 96% of pairs. Ten phonon energies were 37% too low, largely as they leave out the ions beyond the cell.", "light": "Missed. All 16 energies were too low, by 0.45 eV on average (17%; DD-r²SCAN's missed by 12% and HISS's by 11%) and by up to 1.3 in ZnO, though changes over 0.2 eV within a host all had the right sign. Ten widths in GaN were within 11% on average, but their order was unreliable.", "cross_sections": "Missed badly. 30 of 44 got a value. The 16 that release under three times their relaxation energy were off by a median factor of 10, and by up to 10⁵. The other 14 were off by a median factor of about 6,000, and by up to 10¹⁰ or more, nearly all too low, as were all 7 at attractive centres.", "barriers": "Missed. The cross-sections' own had a value for only 11, which missed by 0.02 eV on average, or as much as their size. Of the 16 classical barriers on the curves, 8 were under 0.1 eV, and the rest were 0.12 to 2.3 eV. So a high barrier or a small cross-section here doesn't show that the real capture is slow."}, "known_error": "A random sample, of 69 levels of 25 defects, was repeated in HSE06 in a cell about twice as large, at one k-point. In gaps over 2 eV the levels moved by 0.3% of the gap on average, the relaxation energies by 1.5% of their mean and the barriers by 5% of theirs. In narrower gaps those were 1.3%, 7% and 27%, the last mostly in a few cases. Cross-sections typically moved under twofold, but at worst by over 10⁵ (in Ge). By the later, fuller set of those repeats, about one in nine distances between the minima, and one in seven Huang–Rhys factors, moved by 10% or more. Searching 26 crossings in all coordinates changed their barriers by about 20% of their mean, and lowered 5 by over 0.1 eV. In a small cell, VASP's HSE06 repeated 172 sums of the two relaxation energies to 0.3% of their mean in the wider gaps, and to 0.5% in the narrower. In one more it ended in another electronic state, and was 55% higher. A barrier that rests on an extended curve is rough. Searching 61 defects again, with three times the random moves, found a lower state at 7 of their 183 stable charges (4%).", "definitions": "Q is the mass-weighted distance along the straight line from the higher charge's minimum (x = 0) to the lower's (x = 1). A charge's relaxation energy is its energy at the other's structure above its own minimum. Its phonon energy is from the cell's curvature along Q about that minimum, and its Huang–Rhys factor counts the phonons in its relaxation. A barrier on the curves is the least classical energy at which the two states meet, with the carrier at its band's edge. Tunnelling or a crossing off the line can make a real activation energy far lower, and a repulsive centre's field adds to it. Marcus's is (released − λ)²/4λ, for the mean relaxation energy λ, where the two are within twofold. A capture is inverted if it releases more than the final charge's relaxation energy. Light's energies are vertical ones, between the level and that band's edge. They're given where they lie in the gap and both charges keep the carrier on the defect, and don't show that it glows. A width is at half height, for a Gaussian. It takes one vibration along the line for all those in the cell, and so is narrower than they would give wherever soft and stiff ones both take part. A cross-section is for direct capture by many phonons alone, into one final structure, and is the coefficient over √(3kT/m), with the density-of-states mass. It leaves out capture through excited or hydrogen-like states, other vibrations, Auger capture and light, so a real one can be far larger. The carrier is taken to be in its band, though many oxides trap holes by themselves. A host's atom between the sites, with an empty site beside it, has sometimes just swung aside by about 1 Å, with its bonds whole. A small v is a vacancy.", "notes_with_values_in_HSE06_unless_they_name_another_method": ["In this host HSE06 traps a hole with no defect, about 0.35 eV from its band's edge. So a defect binds one only by as much as its level is deeper than that.", "Some of these results are doubtful; see the notes after them."], "band_gap_eV": {"HSE06": 5.62, "DD-r²SCAN": 6.33, "HISS": 6.49, "r²SCAN": 4.47}, "level_above_valence_band_eV": {"HSE06": 4.8, "DD-r²SCAN": 5.29, "HISS": 5.59, "r²SCAN": 4.03}, "distance_between_the_minima_u½Å": {"HSE06": 3.49, "DD-r²SCAN": 3.41, "HISS": 3.79, "r²SCAN": 3.15}, "longest_move_of_an_atom_Å": {"HSE06": 0.39, "DD-r²SCAN": 0.37, "HISS": 0.43, "r²SCAN": 0.35}, "part_of_each_relaxation_energy_from_ions_beyond_the_cell_eV": 0.29, "states": [{"charge": -1, "net_spin_μB": 1, "structure_in_HSE06": "One Si lies 0.88 Å from a 7-fold site of Hf, with 2 O at 1.72 to 1.73 Å. A 3-fold site of O is empty, 1.48 Å from the Si.", "relaxation_energy_eV": {"HSE06": 1.01, "DD-r²SCAN": 1.03, "HISS": 1.11, "r²SCAN": 0.92}, "phonon_energy_meV": {"HSE06": 21, "DD-r²SCAN": 22, "HISS": 23, "r²SCAN": 22}, "Huang_Rhys_factor": {"HSE06": 38.0, "DD-r²SCAN": 38.0, "HISS": 40.0, "r²SCAN": 33.0}}, {"charge": -2, "net_spin_μB": 0, "structure_in_HSE06": "One Si lies between the sites, with 2 O at 1.72 to 1.73 Å, 1 Zr at 2.79 Å and 1 Hf at 2.87 Å. A 3-fold site of O is empty, 1.30 Å from the Si. A 7-fold site of Hf is empty, 1.26 Å from the Si. The two empty sites are 2.04 Å apart.", "relaxation_energy_eV": {"HSE06": 0.91, "DD-r²SCAN": 0.94, "HISS": 1.02, "r²SCAN": 0.79}, "phonon_energy_meV": {"HSE06": 29, "DD-r²SCAN": 30, "HISS": 32, "r²SCAN": 28}, "Huang_Rhys_factor": {"HSE06": 25.0, "DD-r²SCAN": 25.0, "HISS": 27.0, "r²SCAN": 21.0}}], "electron_capture": {"reaction": "Si_Hf–v_O(-1) + e⁻ → Si_Hf–v_O(-2)", "centre": "repulsive", "energy_released_eV": {"HSE06": 0.82, "DD-r²SCAN": 1.04, "HISS": 0.91, "r²SCAN": 0.44}, "barrier_on_the_curves_eV": {"HSE06": 0.0, "DD-r²SCAN": 0.01, "HISS": 0.01, "r²SCAN": 0.06}, "Marcus's_barrier_eV": {"HSE06": 0.01, "DD-r²SCAN": 0.0, "HISS": 0.01, "r²SCAN": 0.05}, "emitted_light_eV": {"DD-r²SCAN": 0.1}, "absorbed_light_that_frees_the_carrier_eV": {"HSE06": 1.83, "DD-r²SCAN": 2.07, "HISS": 2.02, "r²SCAN": 1.37}, "direct_multiphonon_cross_section_at_300_K_cm²": {"HSE06": 2.3e-16, "DD-r²SCAN": 2e-16, "HISS": 2.6e-16, "r²SCAN": 2.7e-17}, "its_range_among_the_hybrids_in_decades": 0.1, "in_HSE06": {"coupling_eV_per_u½Å": 0.019, "coupling_taken_at": "Si_Hf–v_O(-2)", "Sommerfeld_factor_at_300_K": 0.015, "coefficient_at_300_K_cm³_per_s": 2e-09, "cross_section_cm²": {"150 K": 7.5e-17, "450 K": 3.4e-16}, "its_activation_energy_near_300_K_eV": 0.03}}, "hole_capture": {"reaction": "Si_Hf–v_O(-2) + h⁺ → Si_Hf–v_O(-1)", "centre": "attractive", "energy_released_eV": {"HSE06": 4.8, "DD-r²SCAN": 5.29, "HISS": 5.59, "r²SCAN": 4.03}, "barrier_on_the_curves_eV": {"HSE06": "over 2.5", "DD-r²SCAN": "over 2.5", "HISS": "over 2.5", "r²SCAN": "over 2.5"}, "Marcus's_barrier_eV": {"HSE06": "over 2.5", "DD-r²SCAN": "over 2.5", "HISS": "over 2.5", "r²SCAN": "over 2.5"}, "emitted_light_eV": {"HSE06": 3.79, "DD-r²SCAN": 4.26, "HISS": 4.47, "r²SCAN": 3.1}, "its_width_at_0_K_eV": {"HSE06": 0.48, "DD-r²SCAN": 0.48, "HISS": 0.49, "r²SCAN": 0.47}, "absorbed_light_that_frees_the_carrier_eV": {"DD-r²SCAN": 6.23}, "doubts_on_the_cross_section": "In HSE06 the capture releases over three times its relaxation energy, where one vibration gives far too little, and other routes usually take over. An attractive centre often captures much faster through its hydrogen-like states.", "direct_multiphonon_cross_section_at_300_K_cm²": {"HSE06": "under 1e-24", "DD-r²SCAN": "under 1e-24", "HISS": "under 1e-24", "r²SCAN": "under 1e-24"}, "in_HSE06": {"coupling_eV_per_u½Å": 0.012, "coupling_taken_at": "Si_Hf–v_O(-1)", "Sommerfeld_factor_at_300_K": 18.0}}, "agreement_between_methods": {"the_level_lies": {"in the gap's upper half": "HSE06, DD-r²SCAN, HISS and r²SCAN"}, "the_lower_barrier_on_the_curves_is": {"the electron's": "HSE06, DD-r²SCAN, HISS and r²SCAN"}, "the_electron's_capture_is": {"not inverted": "HSE06, HISS and r²SCAN", "inverted": "DD-r²SCAN"}, "the_hole's_capture_is": {"inverted": "HSE06, DD-r²SCAN, HISS and r²SCAN"}, "range_of_λ_among_the_hybrids_as_percent_of_its_mean": 11}, "atoms_in_HSE06": {"orbital_that_takes_the_carrier": "By Löwdin's projections at x = 0.5 and one k-point, which can make like atoms differ, it has 38% on Si1 (mostly p), 21% on Zr2 (mostly d) and 10% on Hf1 (mostly d), and 3% on the half of the atoms that is furthest from the defect.", "bonds_and_near_distances_that_change_most_Å_from_-1_to_-2": ["Hf1–Si1 3.277 → 2.868", "Zr2–Si1 3.105 → 2.790", "O7–Hf1 2.294 → 2.465", "Zr1–Si1 3.315 → 3.201", "Zr4–O6 2.220 → 2.116", "Zr3–O2 2.289 → 2.374", "Zr2–O8 2.167 → 2.243", "Zr1–Hf1 3.624 → 3.594"], "shortest_distances_between_a_vacancy's_neighbours_Å": ["Hf–Si 3.28 → 2.87 (3.77 in the perfect crystal)", "Zr–Si 3.32 → 3.20 (3.72 in the perfect crystal)", "Zr–Hf 3.62 → 3.59 (3.43 in the perfect crystal)"], "columns": "atom | place at x = 0, in Å from the defect's middle | move to x = 1, in Å | moments at x = 0 and 1, in μB | Bader charges likewise", "nearest_atoms": ["Si1 | 0.47 -0.41 0.40 | -0.08 0.38 0.07 | 0.42 0.00 | 1.28 0.99", "O1 | 0.93 -0.26 2.04 | -0.05 -0.09 0.04 | 0.04 0.00 | -1.56 -1.54", "O2 | 2.02 -0.19 -0.34 | -0.08 0.07 0.04 | 0.04 0.00 | -1.56 -1.56", "Hf1 | -2.25 1.42 0.41 | 0.14 -0.04 0.04 | 0.08 0.00 | 2.67 2.59", "Zr1 | 0.14 1.47 -2.32 | -0.01 -0.02 -0.04 | 0.02 0.00 | 2.67 2.65", "O3 | -1.15 2.61 -0.95 | 0.04 -0.02 -0.01 | 0.01 0.00 | -1.42 -1.42", "O4 | -3.02 -0.26 -0.39 | -0.05 0.01 0.01 | 0.00 0.00 | -1.39 -1.40", "O5 | -1.64 0.43 -2.89 | 0.00 0.00 -0.04 | 0.00 0.00 | -1.38 -1.39", "Zr2 | 0.05 1.46 2.84 | 0.01 0.02 -0.05 | 0.12 0.00 | 2.67 2.47", "O6 | -1.00 2.86 1.60 | -0.06 0.12 0.03 | 0.02 0.00 | -1.40 -1.40", "Zr3 | 2.68 -1.33 -2.21 | -0.02 0.00 0.00 | 0.01 0.00 | 2.75 2.75", "O7 | -3.82 2.42 -0.93 | 0.00 0.03 -0.03 | 0.00 0.00 | -1.39 -1.38", "O8 | -0.48 0.41 4.66 | 0.00 0.00 0.03 | 0.00 0.00 | -1.38 -1.38", "Zr4 | -2.56 3.80 2.86 | -0.01 -0.01 -0.01 | 0.01 0.00 | 2.74 2.73"]}, "curves_in_HSE06": {"columns": "x | Q in u½Å | the cell's energy in eV above its own minimum, of Si_Hf–v_O(-1) | of Si_Hf–v_O(-2). Brackets mark a point that the curve leaves out, as one charge's electrons are changing their state there or before it, and a dash one that wasn't obtained.", "points": ["-1.69 | -5.90 | 2.608 | –", "-1.28 | -4.48 | 1.415 | (2.451)", "-0.89 | -3.12 | 0.637 | (1.584)", "-0.48 | -1.67 | 0.164 | 1.001", "0.00 | 0.00 | 0.000 | 0.621", "0.25 | 0.87 | 0.038 | 0.440", "0.50 | 1.74 | 0.156 | 0.239", "0.75 | 2.61 | 0.374 | 0.069", "1.00 | 3.49 | 0.726 | 0.000", "1.37 | 4.76 | 1.566 | 0.197", "1.62 | 5.66 | 2.451 | 0.628", "1.90 | 6.63 | 3.720 | 1.424", "2.18 | 7.60 | 5.362 | 2.622"]}, "host_crystal": {"primitive_cell_Å": ["0.0000 5.0511 0.0000", "-0.0077 0.0000 5.0781", "5.2654 0.0000 -0.0080"], "supercell_matrix": [[-2, 1, -1], [1, -2, -1], [-1, -2, 1]], "nearest_image_Å": 12.5, "means_over_directions_in_r²SCAN": {"optical_permittivity": 4.88, "static_permittivity": 23.6, "mean_longitudinal_optical_phonon_meV": 83}, "masses_of_one_band_and_valley_in_HSE06": {"electron": {"density_of_states": 1.8, "harmonic_mean": 1.8}, "hole": {"density_of_states": 2.5, "harmonic_mean": 1.7}}}, "notes_on_the_results": {"notes_with_values_in_HSE06_unless_they_name_another_method": ["In Si_Hf–v_O(-2), Si has left its site.", "At the other charge's structure Si_Hf–v_O(-2) has a lower electronic state than the one whose values are given: by 0.07 eV in DD-r²SCAN (net spin 0 μB)."]}, "run_times": ["HSE06 relaxation and search for lower electronic states in our DFT code, 3 runs (143 atoms): 32 to 46 s each on one H100.", "HSE06 in our DFT code: both charges' relaxations, the points of both curves, and the searches for lower electronic states (143 atoms): 243 s on one H100.", "HSE06 relaxation of the perfect supercell, and band edges in the primitive cell, in our DFT code (144 atoms): 24 s on one H200.", "HSE06 electron–phonon couplings with the band edges in our DFT code (143 atoms): 146 s on one H100.", "DD-r²SCAN in our DFT code: both charges' relaxations, the points of both curves, and the searches for lower electronic states (143 atoms): 334 s on one H100.", "DD-r²SCAN relaxation of the perfect supercell, and band edges in the primitive cell, in our DFT code (144 atoms): 24 s on one H200.", "HISS in our DFT code: both charges' relaxations, the points of both curves, and the searches for lower electronic states (143 atoms): 320 s on one H100.", "HISS relaxation of the perfect supercell, and band edges in the primitive cell, in our DFT code (144 atoms): 34 s on one H200.", "r²SCAN in our DFT code: both charges' relaxations, the points of both curves, and the searches for lower electronic states (143 atoms): 1,344 s on 32 vCPUs (Intel Xeon 6975P-C).", "r²SCAN relaxation of the perfect supercell, and band edges in the primitive cell, in our DFT code (144 atoms): 17 s on 32 vCPUs (AMD EPYC)."]}